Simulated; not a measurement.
{"material": "amorphous Al₀.₇Y₀.₃O₁.₅ on GaN", "family": "amorphous insulators on GaN and silicon carbide", "design": {"channel": "GaN", "host": "Al", "guest": "Y", "share": 0.3, "nitrogen": 0}, "what": "one periodic stack of amorphous Al₀.₇Y₀.₃O₁.₅ and GaN(0001), with two interfaces", "formula": "Al35Ga120Y15H18N120O84", "method": "Quenched from the melt with the learned potential PET-MAD, and partly relaxed in r²SCAN with the channel's inner planes held. The barriers use this stack's line-up, HSE06 edges for the channel, and dielectric-dependent PBE0 edges for the vibrating glass. The channel is two mirrored halves, whose backs are capped with hydrogen and face each other across a gap.", "check_against_measurements": {"summary": "Barriers for holes were compared with 18 photoemission values from three groups, mostly of simple oxides on GaN. A change of insulator within one group's values was 0.63 eV off, against 1.03 eV for predicting no change, but among the metal oxides alone it was hardly better than predicting no change. Barriers for electrons failed the same check (1.6 eV off, no better than no change), and oxynitrides, the interface's own dipole and the other properties are unchecked.", "properties": {"barrier for holes": {"bar": "missed, with an error in a change of 0.63 eV, where 0.5 was allowed and predicting no change gives 1.03", "least_change_taken_as_resolved": "0.65 eV"}}, "failed": {"barrier for electrons": "an error in a change of 1.63 eV, against a bar of 0.50 and 1.60 for predicting no change"}}, "known_limit": "Against 12 measured cases on GaN and SiC, ten of this method's conduction edges were within about 0.8 eV, as often high as low. MgO's was about 3 eV too low, and that of an oxide of Al and Ti 1.5 eV too high. So a change in the barrier for electrons between insulators was no better than predicting none.", "caveats": ["By our own rule, a cell is partly crystallised if its cations' strongest Bragg peak is over half a perfect crystal's. Glassy ones have 0.15 to 0.4 of it, and some lie between.", "The hybrid's gaps of these glasses can miss those of real films by about 2 eV either way. Silica's is 9.9 eV against a measured 8.9 (Afanas'ev and Stesmans, 2000), and MgO's barriers on GaN are 2.3 eV for holes and 0.1 for electrons, against a measured 1.2 and 2.8 (Supardan and colleagues, 2019)."], "against_photoemission": "This very pair wasn't compared. In the check's Al₂O₃ on GaN, the insulator's conduction edge over the channel's valence edge is 0.13 eV above the median of 3 series of measurements (whose values span 0.8 eV), and the barrier for holes is within 0.1 eV of the median of 2 series of measurements (whose values span 0.8 eV). This design may miss by another amount.", "quench_ps": 13.8, "partly_crystallised": false, "strongest_bragg_peak_of_the_cations": 0.246, "barriers_ev": {"electrons": 2.529, "holes": 0.891}, "r2scan_gap_at_one_k_point_ev": 2.184, "largest_force_left_ev_angstrom": 0.053, "structure_from_learned_potential": {"lattice_angstrom": [[9.567, 5.524, 0.0], [-9.567, 5.524, 0.0], [0.0, 0.0, 46.679]], "sites_fractional": [["Ga", 0.0043, 0.5015, 0.5975], ["Ga", 0.1668, 0.8358, 0.5987], ["Ga", 0.0013, 0.0017, 0.6015], ["Ga", 0.1655, 0.3307, 0.6026], ["Ga", 0.3326, 0.6675, 0.5987], ["Ga", 0.333, 0.1663, 0.603], ["Ga", 0.4998, 0.5009, 0.6021], ["Ga", 0.6598, 0.8319, 0.6016], ["Ga", 0.4925, 0.9981, 0.6032], ["Ga", 0.6761, 0.3414, 0.602], ["Ga", 0.839, 0.6759, 0.5973], ["Ga", 0.8314, 0.1618, 0.6022], ["N", 0.1674, 0.6694, 0.5853], ["N", 0.3337, 0.0032, 0.5872], ["N", 0.1687, 0.1679, 0.5877], ["N", 0.3321, 0.4975, 0.5883], ["N", 0.4983, 0.8373, 0.5866], ["N", 0.5031, 0.3335, 0.5892], ["N", 0.6643, 0.6678, 0.5871], ["N", 0.8312, 0.9965, 0.588], ["N", 0.6646, 0.1669, 0.5902], ["N", 0.8375, 0.5048, 0.586], ["N", 0.0042, 0.8401, 0.5855], ["N", 0.9984, 0.3295, 0.5875], ["Ga", 0.167, 0.6674, 0.5442], ["Ga", 0.3342, 0.0011, 0.5455], ["Ga", 0.1672, 0.1667, 0.546], ["Ga", 0.333, 0.4988, 0.5458], ["Ga", 0.5003, 0.8347, 0.5453], ["Ga", 0.5002, 0.333, 0.5464], ["Ga", 0.6654, 0.6669, 0.5453], ["Ga", 0.8331, 0.9992, 0.5459], ["Ga", 0.6662, 0.1664, 0.5466], ["Ga", 0.8334, 0.5001, 0.5446], ["Ga", 0.001, 0.835, 0.5444], ["Ga", 0.0, 0.3317, 0.5455], ["N", 0.0, 0.5, 0.5317], ["N", 0.1667, 0.8333, 0.5317], ["N", 0.0, 0.0, 0.5317], ["N", 0.1667, 0.3333, 0.5317], ["N", 0.3333, 0.6667, 0.5317], ["N", 0.3333, 0.1667, 0.5317], ["N", 0.5, 0.5, 0.5317], ["N", 0.6667, 0.8333, 0.5317], ["N", 0.5, 0.0, 0.5317], ["N", 0.6667, 0.3333, 0.5317], ["N", 0.8333, 0.6667, 0.5317], ["N", 0.8333, 0.1667, 0.5317], ["Ga", 0.0, 0.5, 0.4898], ["Ga", 0.1667, 0.8333, 0.4898], ["Ga", 0.0, 0.0, 0.4898], ["Ga", 0.1667, 0.3333, 0.4898], ["Ga", 0.3333, 0.6667, 0.4898], ["Ga", 0.3333, 0.1667, 0.4898], ["Ga", 0.5, 0.5, 0.4898], ["Ga", 0.6667, 0.8333, 0.4898], ["Ga", 0.5, 0.0, 0.4898], ["Ga", 0.6667, 0.3333, 0.4898], ["Ga", 0.8333, 0.6667, 0.4898], ["Ga", 0.8333, 0.1667, 0.4898], ["N", 0.1667, 0.6667, 0.4761], ["N", 0.3333, 1.0, 0.4761], ["N", 0.1667, 0.1667, 0.4761], ["N", 0.3333, 0.5, 0.4761], ["N", 0.5, 0.8333, 0.4761], ["N", 0.5, 0.3333, 0.4761], ["N", 0.6667, 0.6667, 0.4761], ["N", 0.8333, 1.0, 0.4761], ["N", 0.6667, 0.1667, 0.4761], ["N", 0.8333, 0.5, 0.4761], ["N", 0.0, 0.8333, 0.4761], ["N", 1.0, 0.3333, 0.4761], ["Ga", 0.1667, 0.6667, 0.4342], ["Ga", 0.3333, 1.0, 0.4342], ["Ga", 0.1667, 0.1667, 0.4342], ["Ga", 0.3333, 0.5, 0.4342], ["Ga", 0.5, 0.8333, 0.4342], ["Ga", 0.5, 0.3333, 0.4342], ["Ga", 0.6667, 0.6667, 0.4342], ["Ga", 0.8333, 1.0, 0.4342], ["Ga", 0.6667, 0.1667, 0.4342], ["Ga", 0.8333, 0.5, 0.4342], ["Ga", 0.0, 0.8333, 0.4342], ["Ga", 1.0, 0.3333, 0.4342], ["N", 0.0, 0.5, 0.4204], ["N", 0.1667, 0.8333, 0.4204], ["N", 0.0, 0.0, 0.4204], ["N", 0.1667, 0.3333, 0.4204], ["N", 0.3333, 0.6667, 0.4204], ["N", 0.3333, 0.1667, 0.4204], ["N", 0.5, 0.5, 0.4204], ["N", 0.6667, 0.8333, 0.4204], ["N", 0.5, 0.0, 0.4204], ["N", 0.6667, 0.3333, 0.4204], ["N", 0.8333, 0.6667, 0.4204], ["N", 0.8333, 0.1667, 0.4204], ["Ga", 0.0, 0.5, 0.3785], ["Ga", 0.1667, 0.8333, 0.3785], ["Ga", 0.0, 0.0, 0.3785], ["Ga", 0.1667, 0.3333, 0.3785], ["Ga", 0.3333, 0.6667, 0.3785], ["Ga", 0.3333, 0.1667, 0.3785], ["Ga", 0.5, 0.5, 0.3785], ["Ga", 0.6667, 0.8333, 0.3785], ["Ga", 0.5, 0.0, 0.3785], ["Ga", 0.6667, 0.3333, 0.3785], ["Ga", 0.8333, 0.6667, 0.3785], ["Ga", 0.8333, 0.1667, 0.3785], ["N", 0.1667, 0.6667, 0.3648], ["N", 0.3333, 1.0, 0.3648], ["N", 0.1667, 0.1667, 0.3648], ["N", 0.3333, 0.5, 0.3648], ["N", 0.5, 0.8333, 0.3648], ["N", 0.5, 0.3333, 0.3648], ["N", 0.6667, 0.6667, 0.3648], ["N", 0.8333, 1.0, 0.3648], ["N", 0.6667, 0.1667, 0.3648], ["N", 0.8333, 0.5, 0.3648], ["N", 0.0, 0.8333, 0.3648], ["N", 1.0, 0.3333, 0.3648], ["H", 0.3333, 1.0, 0.343], ["H", 0.1667, 0.1667, 0.343], ["H", 0.3333, 0.5, 0.343], ["H", 0.5, 0.8333, 0.343], ["H", 0.6667, 0.6667, 0.343], ["H", 0.6667, 0.1667, 0.343], ["H", 0.8333, 0.5, 0.343], ["H", 0.0, 0.8333, 0.343], ["H", 1.0, 0.3333, 0.343], ["Ga", 0.0061, 0.5006, 0.0074], ["Ga", 0.1674, 0.8364, 0.002], ["Ga", 0.0037, 0.9981, 0.0021], ["Ga", 0.1717, 0.3294, 0.9973], ["Ga", 0.3329, 0.6599, 0.0013], ["Ga", 0.3464, 0.1734, 0.9998], ["Ga", 0.5088, 0.5018, 0.0018], ["Ga", 0.6709, 0.8329, 0.0016], ["Ga", 0.5002, 0.9901, 0.9966], ["Ga", 0.6751, 0.3344, 0.9951], ["Ga", 0.8397, 0.6683, 0.0028], ["Ga", 0.8378, 0.1634, 0.9973], ["N", 0.1699, 0.6695, 0.0155], ["N", 0.341, 0.0017, 0.0122], ["N", 0.1745, 0.1676, 0.0135], ["N", 0.336, 0.495, 0.0134], ["N", 0.5004, 0.8293, 0.0136], ["N", 0.5135, 0.3363, 0.0138], ["N", 0.6728, 0.6689, 0.0156], ["N", 0.8364, 1.0, 0.0145], ["N", 0.6666, 0.1628, 0.01], ["N", 0.8362, 0.4963, 0.0134], ["N", 0.0044, 0.8331, 0.0164], ["N", 0.0064, 0.3325, 0.0127], ["Ga", 0.1682, 0.6685, 0.0571], ["Ga", 0.3355, 0.0012, 0.055], ["Ga", 0.1684, 0.1674, 0.0553], ["Ga", 0.3333, 0.4985, 0.0554], ["Ga", 0.5004, 0.8337, 0.0556], ["Ga", 0.5023, 0.3336, 0.0553], ["Ga", 0.667, 0.6673, 0.0565], ["Ga", 0.8336, 0.0001, 0.0558], ["Ga", 0.6662, 0.1663, 0.0536], ["Ga", 0.8312, 0.4985, 0.0561], ["Ga", 0.0006, 0.8337, 0.057], ["Ga", 0.0009, 0.3307, 0.0557], ["N", 0.0, 0.5, 0.0694], ["N", 0.1667, 0.8333, 0.0694], ["N", 0.0, 0.0, 0.0694], ["N", 0.1667, 0.3333, 0.0694], ["N", 0.3333, 0.6667, 0.0694], ["N", 0.3333, 0.1667, 0.0694], ["N", 0.5, 0.5, 0.0694], ["N", 0.6667, 0.8333, 0.0694], ["N", 0.5, 0.0, 0.0694], ["N", 0.6667, 0.3333, 0.0694], ["N", 0.8333, 0.6667, 0.0694], ["N", 0.8333, 0.1667, 0.0694], ["Ga", 0.0, 0.5, 0.1113], ["Ga", 0.1667, 0.8333, 0.1113], ["Ga", 0.0, 0.0, 0.1113], ["Ga", 0.1667, 0.3333, 0.1113], ["Ga", 0.3333, 0.6667, 0.1113], ["Ga", 0.3333, 0.1667, 0.1113], ["Ga", 0.5, 0.5, 0.1113], ["Ga", 0.6667, 0.8333, 0.1113], ["Ga", 0.5, 0.0, 0.1113], ["Ga", 0.6667, 0.3333, 0.1113], ["Ga", 0.8333, 0.6667, 0.1113], ["Ga", 0.8333, 0.1667, 0.1113], ["N", 0.1667, 0.6667, 0.125], ["N", 0.3333, 1.0, 0.125], ["N", 0.1667, 0.1667, 0.125], ["N", 0.3333, 0.5, 0.125], ["N", 0.5, 0.8333, 0.125], ["N", 0.5, 0.3333, 0.125], ["N", 0.6667, 0.6667, 0.125], ["N", 0.8333, 1.0, 0.125], ["N", 0.6667, 0.1667, 0.125], ["N", 0.8333, 0.5, 0.125], ["N", 0.0, 0.8333, 0.125], ["N", 1.0, 0.3333, 0.125], ["Ga", 0.1667, 0.6667, 0.1669], ["Ga", 0.3333, 1.0, 0.1669], ["Ga", 0.1667, 0.1667, 0.1669], ["Ga", 0.3333, 0.5, 0.1669], ["Ga", 0.5, 0.8333, 0.1669], ["Ga", 0.5, 0.3333, 0.1669], ["Ga", 0.6667, 0.6667, 0.1669], ["Ga", 0.8333, 1.0, 0.1669], ["Ga", 0.6667, 0.1667, 0.1669], ["Ga", 0.8333, 0.5, 0.1669], ["Ga", 0.0, 0.8333, 0.1669], ["Ga", 1.0, 0.3333, 0.1669], ["N", 0.0, 0.5, 0.1806], ["N", 0.1667, 0.8333, 0.1806], ["N", 0.0, 0.0, 0.1806], ["N", 0.1667, 0.3333, 0.1806], ["N", 0.3333, 0.6667, 0.1806], ["N", 0.3333, 0.1667, 0.1806], ["N", 0.5, 0.5, 0.1806], ["N", 0.6667, 0.8333, 0.1806], ["N", 0.5, 0.0, 0.1806], ["N", 0.6667, 0.3333, 0.1806], ["N", 0.8333, 0.6667, 0.1806], ["N", 0.8333, 0.1667, 0.1806], ["Ga", 0.0, 0.5, 0.2226], ["Ga", 0.1667, 0.8333, 0.2226], ["Ga", 0.0, 0.0, 0.2226], ["Ga", 0.1667, 0.3333, 0.2226], ["Ga", 0.3333, 0.6667, 0.2226], ["Ga", 0.3333, 0.1667, 0.2226], ["Ga", 0.5, 0.5, 0.2226], ["Ga", 0.6667, 0.8333, 0.2226], ["Ga", 0.5, 0.0, 0.2226], ["Ga", 0.6667, 0.3333, 0.2226], ["Ga", 0.8333, 0.6667, 0.2226], ["Ga", 0.8333, 0.1667, 0.2226], ["N", 0.1667, 0.6667, 0.2363], ["N", 0.3333, 1.0, 0.2363], ["N", 0.1667, 0.1667, 0.2363], ["N", 0.3333, 0.5, 0.2363], ["N", 0.5, 0.8333, 0.2363], ["N", 0.5, 0.3333, 0.2363], ["N", 0.6667, 0.6667, 0.2363], ["N", 0.8333, 1.0, 0.2363], ["N", 0.6667, 0.1667, 0.2363], ["N", 0.8333, 0.5, 0.2363], ["N", 0.0, 0.8333, 0.2363], ["N", 1.0, 0.3333, 0.2363], ["H", 0.3333, 1.0, 0.2581], ["H", 0.1667, 0.1667, 0.2581], ["H", 0.3333, 0.5, 0.2581], ["H", 0.5, 0.8333, 0.2581], ["H", 0.6667, 0.6667, 0.2581], ["H", 0.6667, 0.1667, 0.2581], ["H", 0.8333, 0.5, 0.2581], ["H", 0.0, 0.8333, 0.2581], ["H", 1.0, 0.3333, 0.2581], ["Al", 0.4062, 0.0618, 0.7972], ["Y", 0.1405, 0.3082, 0.7219], ["Al", 0.668, 0.0638, 0.882], ["O", 0.2183, 0.2311, 0.7543], ["O", 0.9259, 0.3618, 0.6831], ["O", 0.6226, 0.8376, 0.6402], ["O", 0.8225, 0.1454, 0.7941], ["O", 0.8207, 0.9086, 0.8165], ["O", 0.2096, 0.307, 0.8207], ["O", 0.855, 0.1561, 0.9599], ["O", 0.2387, 0.7155, 0.9137], ["O", 0.53, 0.5093, 0.6413], ["O", 0.4678, 0.4796, 0.783], ["Al", 0.0044, 0.8352, 0.9443], ["Al", 0.2537, 0.6354, 0.7138], ["Al", 0.7442, 0.3509, 0.9156], ["Al", 0.2192, 0.4507, 0.841], ["O", 0.9011, 0.7189, 0.8111], ["O", 0.1372, 0.7255, 0.7917], ["O", 0.3325, 0.9686, 0.8303], ["Y", 0.9079, 0.0495, 0.9297], ["O", 0.8046, 0.9418, 0.7513], ["Al", 0.7896, 0.7522, 0.8323], ["Y", 0.3507, 0.7569, 0.8711], ["Al", 0.8376, 0.6703, 0.9009], ["O", 0.1377, 0.0761, 0.9191], ["O", 0.7667, 0.3883, 0.8062], ["O", 0.1527, 0.8243, 0.6389], ["Al", 0.1602, 0.1376, 0.6649], ["O", 0.8754, 0.8298, 0.6865], ["O", 0.5699, 0.0783, 0.7995], ["O", 0.1823, 0.3164, 0.9576], ["O", 0.5439, 0.7686, 0.7814], ["O", 0.7508, 0.1151, 0.847], ["Al", 0.4634, 0.8242, 0.6573], ["Al", 0.0027, 0.8363, 0.6605], ["Y", 0.6326, 0.9264, 0.8161], ["O", 0.1469, 0.299, 0.6421], ["O", 0.791, 0.7045, 0.8674], ["O", 0.3137, 0.1425, 0.6425], ["O", 0.3225, 0.998, 0.7639], ["Al", 0.4709, 0.9335, 0.7162], ["O", 0.2779, 0.6376, 0.9638], ["O", 0.329, 0.6029, 0.8214], ["O", 0.8467, 0.6991, 0.6367], ["O", 0.8411, 0.1528, 0.6417], ["Al", 0.0568, 0.6193, 0.8989], ["O", 0.8523, 0.6905, 0.9642], ["O", 0.2816, 0.2541, 0.6934], ["O", 0.2774, 0.7435, 0.6836], ["O", 0.3262, 0.7861, 0.7368], ["Al", 0.4295, 0.0881, 0.8582], ["Y", 0.8572, 0.6639, 0.7157], ["O", 0.103, 0.5015, 0.7304], ["O", 0.6931, 0.9766, 0.9112], ["O", 0.4768, 0.7075, 0.9154], ["O", 0.007, 0.992, 0.6412], ["O", 0.0915, 0.0549, 0.7973], ["O", 0.7937, 0.2402, 0.8969], ["O", 0.3205, 0.684, 0.6373], ["O", 0.3716, 0.3565, 0.9175], ["O", 0.5066, 0.3843, 0.7307], ["Al", 0.894, 0.4746, 0.6612], ["O", 0.6099, 0.6377, 0.8255], ["O", 0.3067, 0.5165, 0.704], ["O", 0.5792, 0.2304, 0.8439], ["O", 0.5642, 0.8253, 0.8571], ["O", 0.0343, 0.5106, 0.6374], ["Y", 0.573, 0.4047, 0.8196], ["Al", 0.7127, 0.2167, 0.8194], ["Al", 0.2425, 0.2219, 0.7919], ["Y", 0.3525, 0.1669, 0.7294], ["O", 0.3848, 0.2212, 0.961], ["O", 0.0207, 0.7552, 0.9122], ["Al", 0.9919, 0.2695, 0.6603], ["Y", 0.466, 0.4736, 0.6909], ["Y", 0.2692, 0.5106, 0.9239], ["O", 0.0347, 0.3598, 0.8476], ["O", 0.0481, 0.9737, 0.8542], ["O", 0.6574, 0.5693, 0.9165], ["Al", 0.2065, 0.8164, 0.7594], ["O", 0.0613, 0.4542, 0.9062], ["O", 0.4179, 0.0438, 0.6994], ["O", 0.6616, 0.8159, 0.9615], ["O", 0.6894, 0.5296, 0.6867], ["O", 0.989, 0.6448, 0.6768], ["O", 0.5786, 0.6658, 0.7292], ["Al", 0.3227, 0.0067, 0.6643], ["O", 0.8433, 0.8208, 0.9229], ["O", 0.6896, 0.3631, 0.9549], ["Al", 0.1626, 0.6786, 0.6542], ["Y", 0.9116, 0.5638, 0.7795], ["O", 0.9033, 0.2328, 0.7354], ["Al", 0.6993, 0.5491, 0.6505], ["Al", 0.5762, 0.5342, 0.7524], ["O", 0.1589, 0.9768, 0.6805], ["Al", 0.9271, 0.3905, 0.7216], ["O", 0.5582, 0.8822, 0.6904], ["Al", 0.4432, 0.3098, 0.8877], ["Al", 0.57, 0.8613, 0.9356], ["Al", 0.4693, 0.6157, 0.8023], ["Al", 0.1322, 0.0858, 0.882], ["O", 0.4978, 0.428, 0.8608], ["O", 0.3989, 0.2173, 0.7983], ["O", 0.4465, 0.9707, 0.6432], ["O", 0.0171, 0.1706, 0.8851], ["O", 0.0118, 0.1581, 0.6854], ["Al", 0.5421, 0.3876, 0.9404], ["O", 0.4841, 0.9997, 0.8811], ["O", 0.3176, 0.1454, 0.8742], ["Y", 0.106, 0.8211, 0.8334], ["O", 0.159, 0.829, 0.9621], ["Y", 0.7929, 0.9577, 0.6725], ["Y", 0.5605, 0.6368, 0.8768], ["Y", 0.9808, 0.1292, 0.83], ["Al", 0.2818, 0.7863, 0.9477], ["Al", 0.2482, 0.2165, 0.9409], ["O", 0.0162, 0.9831, 0.964], ["O", 0.1232, 0.6861, 0.8635], ["O", 0.8597, 0.5148, 0.9004], ["Al", 0.9725, 0.3109, 0.8828], ["O", 0.4627, 0.9162, 0.9564], ["O", 0.3086, 0.5288, 0.8749], ["Al", 0.6192, 0.8219, 0.7472], ["O", 0.566, 0.2961, 0.9088], ["O", 0.0409, 0.7906, 0.7467], ["O", 0.6102, 0.9854, 0.7421], ["O", 0.757, 0.6288, 0.7617], ["O", 0.846, 0.4728, 0.7355], ["Y", 0.9333, 0.8788, 0.7753], ["Al", 0.7021, 0.6857, 0.9468], ["O", 0.7364, 0.4107, 0.6408], ["O", 0.5506, 0.5248, 0.9635], ["Al", 0.7891, 0.0969, 0.7573]]}, "structure_after_r2scan": {"lattice_angstrom": [[9.567, 5.524, 0.0], [-9.567, 5.524, 0.0], [0.0, 0.0, 46.679]], "sites_fractional": [["Ga", 0.0028, 0.5013, 0.5976], ["Ga", 0.1651, 0.8352, 0.5989], ["Ga", 0.9995, 0.0011, 0.6016], ["Ga", 0.1632, 0.3297, 0.6029], ["Ga", 0.3311, 0.6674, 0.5989], ["Ga", 0.3309, 0.1659, 0.6031], ["Ga", 0.498, 0.5005, 0.6021], ["Ga", 0.6583, 0.8321, 0.6019], ["Ga", 0.4908, 0.9977, 0.6033], ["Ga", 0.6745, 0.3411, 0.6021], ["Ga", 0.8371, 0.6752, 0.5976], ["Ga", 0.8298, 0.1614, 0.6023], ["N", 0.166, 0.6692, 0.5853], ["N", 0.332, 0.0027, 0.5873], ["N", 0.167, 0.1676, 0.5878], ["N", 0.3302, 0.4971, 0.5884], ["N", 0.4968, 0.8373, 0.5867], ["N", 0.5016, 0.333, 0.5892], ["N", 0.6629, 0.668, 0.5871], ["N", 0.8298, 0.9963, 0.588], ["N", 0.6631, 0.1666, 0.5901], ["N", 0.8362, 0.5045, 0.586], ["N", 0.0026, 0.8395, 0.5856], ["N", 0.9969, 0.3295, 0.5875], ["Ga", 0.1669, 0.6675, 0.5444], ["Ga", 0.334, 0.0011, 0.5457], ["Ga", 0.167, 0.1667, 0.5461], ["Ga", 0.3327, 0.4988, 0.546], ["Ga", 0.5002, 0.8348, 0.5454], ["Ga", 0.5, 0.3329, 0.5465], ["Ga", 0.6653, 0.6671, 0.5455], ["Ga", 0.8329, 0.9991, 0.5461], ["Ga", 0.6659, 0.1663, 0.5467], ["Ga", 0.8333, 0.5002, 0.5447], ["Ga", 0.0008, 0.835, 0.5446], ["Ga", 0.9999, 0.3318, 0.5457], ["N", 0.0, 0.5, 0.5317], ["N", 0.1667, 0.8333, 0.5317], ["N", 0.0, 0.0, 0.5317], ["N", 0.1667, 0.3333, 0.5317], ["N", 0.3333, 0.6667, 0.5317], ["N", 0.3333, 0.1667, 0.5317], ["N", 0.5, 0.5, 0.5317], ["N", 0.6667, 0.8333, 0.5317], ["N", 0.5, 0.0, 0.5317], ["N", 0.6667, 0.3333, 0.5317], ["N", 0.8333, 0.6667, 0.5317], ["N", 0.8333, 0.1667, 0.5317], ["Ga", 0.0, 0.5, 0.4898], ["Ga", 0.1667, 0.8333, 0.4898], ["Ga", 0.0, 0.0, 0.4898], ["Ga", 0.1667, 0.3333, 0.4898], ["Ga", 0.3333, 0.6667, 0.4898], ["Ga", 0.3333, 0.1667, 0.4898], ["Ga", 0.5, 0.5, 0.4898], ["Ga", 0.6667, 0.8333, 0.4898], ["Ga", 0.5, 0.0, 0.4898], ["Ga", 0.6667, 0.3333, 0.4898], ["Ga", 0.8333, 0.6667, 0.4898], ["Ga", 0.8333, 0.1667, 0.4898], ["N", 0.1667, 0.6667, 0.4761], ["N", 0.3333, 1.0, 0.4761], ["N", 0.1667, 0.1667, 0.4761], ["N", 0.3333, 0.5, 0.4761], ["N", 0.5, 0.8333, 0.4761], ["N", 0.5, 0.3333, 0.4761], ["N", 0.6667, 0.6667, 0.4761], ["N", 0.8333, 1.0, 0.4761], ["N", 0.6667, 0.1667, 0.4761], ["N", 0.8333, 0.5, 0.4761], ["N", 0.0, 0.8333, 0.4761], ["N", 1.0, 0.3333, 0.4761], ["Ga", 0.1667, 0.6667, 0.4342], ["Ga", 0.3333, 1.0, 0.4342], ["Ga", 0.1667, 0.1667, 0.4342], ["Ga", 0.3333, 0.5, 0.4342], ["Ga", 0.5, 0.8333, 0.4342], ["Ga", 0.5, 0.3333, 0.4342], ["Ga", 0.6667, 0.6667, 0.4342], ["Ga", 0.8333, 1.0, 0.4342], ["Ga", 0.6667, 0.1667, 0.4342], ["Ga", 0.8333, 0.5, 0.4342], ["Ga", 0.0, 0.8333, 0.4342], ["Ga", 1.0, 0.3333, 0.4342], ["N", 0.0, 0.5, 0.4204], ["N", 0.1667, 0.8333, 0.4204], ["N", 0.0, 0.0, 0.4204], ["N", 0.1667, 0.3333, 0.4204], ["N", 0.3333, 0.6667, 0.4204], ["N", 0.3333, 0.1667, 0.4204], ["N", 0.5, 0.5, 0.4204], ["N", 0.6667, 0.8333, 0.4204], ["N", 0.5, 0.0, 0.4204], ["N", 0.6667, 0.3333, 0.4204], ["N", 0.8333, 0.6667, 0.4204], ["N", 0.8333, 0.1667, 0.4204], ["Ga", 0.0, 0.5, 0.3785], ["Ga", 0.1667, 0.8333, 0.3785], ["Ga", 0.0, 0.0, 0.3785], ["Ga", 0.1667, 0.3333, 0.3785], ["Ga", 0.3333, 0.6667, 0.3785], ["Ga", 0.3333, 0.1667, 0.3785], ["Ga", 0.5, 0.5, 0.3785], ["Ga", 0.6667, 0.8333, 0.3785], ["Ga", 0.5, 0.0, 0.3785], ["Ga", 0.6667, 0.3333, 0.3785], ["Ga", 0.8333, 0.6667, 0.3785], ["Ga", 0.8333, 0.1667, 0.3785], ["N", 0.1667, 0.6667, 0.3648], ["N", 0.3333, 1.0, 0.3648], ["N", 0.1667, 0.1667, 0.3648], ["N", 0.3333, 0.5, 0.3648], ["N", 0.5, 0.8333, 0.3648], ["N", 0.5, 0.3333, 0.3648], ["N", 0.6667, 0.6667, 0.3648], ["N", 0.8333, 1.0, 0.3648], ["N", 0.6667, 0.1667, 0.3648], ["N", 0.8333, 0.5, 0.3648], ["N", 0.0, 0.8333, 0.3648], ["N", 1.0, 0.3333, 0.3648], ["H", 0.3333, 1.0, 0.343], ["H", 0.1667, 0.1667, 0.343], ["H", 0.3333, 0.5, 0.343], ["H", 0.5, 0.8333, 0.343], ["H", 0.6667, 0.6667, 0.343], ["H", 0.6667, 0.1667, 0.343], ["H", 0.8333, 0.5, 0.343], ["H", 0.0, 0.8333, 0.343], ["H", 1.0, 0.3333, 0.343], ["Ga", 0.0042, 0.5011, 0.0065], ["Ga", 0.1632, 0.8357, 0.0017], ["Ga", 0.9998, 0.9977, 0.0018], ["Ga", 0.168, 0.3294, 0.9972], ["Ga", 0.3287, 0.6596, 0.0007], ["Ga", 0.3424, 0.1734, 0.9995], ["Ga", 0.505, 0.5014, 0.0018], ["Ga", 0.6672, 0.8327, 0.0013], ["Ga", 0.4957, 0.9892, 0.9962], ["Ga", 0.6712, 0.334, 0.9948], ["Ga", 0.8355, 0.6678, 0.0027], ["Ga", 0.8336, 0.1627, 0.9971], ["N", 0.1673, 0.67, 0.0155], ["N", 0.3372, 0.0014, 0.012], ["N", 0.171, 0.1672, 0.0134], ["N", 0.3327, 0.4954, 0.0133], ["N", 0.4968, 0.8288, 0.0134], ["N", 0.5101, 0.3358, 0.0138], ["N", 0.6692, 0.6689, 0.0156], ["N", 0.8329, 0.9994, 0.0144], ["N", 0.6627, 0.1624, 0.01], ["N", 0.8336, 0.4961, 0.0132], ["N", 0.0008, 0.8327, 0.0162], ["N", 0.0028, 0.3321, 0.0127], ["Ga", 0.1679, 0.6685, 0.0569], ["Ga", 0.3352, 0.0012, 0.0547], ["Ga", 0.1679, 0.1673, 0.0551], ["Ga", 0.3328, 0.4987, 0.0552], ["Ga", 0.4999, 0.8336, 0.0553], ["Ga", 0.502, 0.3335, 0.0552], ["Ga", 0.6667, 0.6675, 0.0564], ["Ga", 0.8332, 0.9999, 0.0556], ["Ga", 0.6655, 0.1661, 0.0534], ["Ga", 0.831, 0.4985, 0.0558], ["Ga", 0.0003, 0.8338, 0.0568], ["Ga", 0.0005, 0.3308, 0.0554], ["N", 0.0, 0.5, 0.0694], ["N", 0.1667, 0.8333, 0.0694], ["N", 0.0, 0.0, 0.0694], ["N", 0.1667, 0.3333, 0.0694], ["N", 0.3333, 0.6667, 0.0694], ["N", 0.3333, 0.1667, 0.0694], ["N", 0.5, 0.5, 0.0694], ["N", 0.6667, 0.8333, 0.0694], ["N", 0.5, 0.0, 0.0694], ["N", 0.6667, 0.3333, 0.0694], ["N", 0.8333, 0.6667, 0.0694], ["N", 0.8333, 0.1667, 0.0694], ["Ga", 0.0, 0.5, 0.1113], ["Ga", 0.1667, 0.8333, 0.1113], ["Ga", 0.0, 0.0, 0.1113], ["Ga", 0.1667, 0.3333, 0.1113], ["Ga", 0.3333, 0.6667, 0.1113], ["Ga", 0.3333, 0.1667, 0.1113], ["Ga", 0.5, 0.5, 0.1113], ["Ga", 0.6667, 0.8333, 0.1113], ["Ga", 0.5, 0.0, 0.1113], ["Ga", 0.6667, 0.3333, 0.1113], ["Ga", 0.8333, 0.6667, 0.1113], ["Ga", 0.8333, 0.1667, 0.1113], ["N", 0.1667, 0.6667, 0.125], ["N", 0.3333, 1.0, 0.125], ["N", 0.1667, 0.1667, 0.125], ["N", 0.3333, 0.5, 0.125], ["N", 0.5, 0.8333, 0.125], ["N", 0.5, 0.3333, 0.125], ["N", 0.6667, 0.6667, 0.125], ["N", 0.8333, 1.0, 0.125], ["N", 0.6667, 0.1667, 0.125], ["N", 0.8333, 0.5, 0.125], ["N", 0.0, 0.8333, 0.125], ["N", 1.0, 0.3333, 0.125], ["Ga", 0.1667, 0.6667, 0.1669], ["Ga", 0.3333, 1.0, 0.1669], ["Ga", 0.1667, 0.1667, 0.1669], ["Ga", 0.3333, 0.5, 0.1669], ["Ga", 0.5, 0.8333, 0.1669], ["Ga", 0.5, 0.3333, 0.1669], ["Ga", 0.6667, 0.6667, 0.1669], ["Ga", 0.8333, 1.0, 0.1669], ["Ga", 0.6667, 0.1667, 0.1669], ["Ga", 0.8333, 0.5, 0.1669], ["Ga", 0.0, 0.8333, 0.1669], ["Ga", 1.0, 0.3333, 0.1669], ["N", 0.0, 0.5, 0.1806], ["N", 0.1667, 0.8333, 0.1806], ["N", 0.0, 0.0, 0.1806], ["N", 0.1667, 0.3333, 0.1806], ["N", 0.3333, 0.6667, 0.1806], ["N", 0.3333, 0.1667, 0.1806], ["N", 0.5, 0.5, 0.1806], ["N", 0.6667, 0.8333, 0.1806], ["N", 0.5, 0.0, 0.1806], ["N", 0.6667, 0.3333, 0.1806], ["N", 0.8333, 0.6667, 0.1806], ["N", 0.8333, 0.1667, 0.1806], ["Ga", 0.0, 0.5, 0.2226], ["Ga", 0.1667, 0.8333, 0.2226], ["Ga", 0.0, 0.0, 0.2226], ["Ga", 0.1667, 0.3333, 0.2226], ["Ga", 0.3333, 0.6667, 0.2226], ["Ga", 0.3333, 0.1667, 0.2226], ["Ga", 0.5, 0.5, 0.2226], ["Ga", 0.6667, 0.8333, 0.2226], ["Ga", 0.5, 0.0, 0.2226], ["Ga", 0.6667, 0.3333, 0.2226], ["Ga", 0.8333, 0.6667, 0.2226], ["Ga", 0.8333, 0.1667, 0.2226], ["N", 0.1667, 0.6667, 0.2363], ["N", 0.3333, 1.0, 0.2363], ["N", 0.1667, 0.1667, 0.2363], ["N", 0.3333, 0.5, 0.2363], ["N", 0.5, 0.8333, 0.2363], ["N", 0.5, 0.3333, 0.2363], ["N", 0.6667, 0.6667, 0.2363], ["N", 0.8333, 1.0, 0.2363], ["N", 0.6667, 0.1667, 0.2363], ["N", 0.8333, 0.5, 0.2363], ["N", 0.0, 0.8333, 0.2363], ["N", 1.0, 0.3333, 0.2363], ["H", 0.3333, 1.0, 0.2581], ["H", 0.1667, 0.1667, 0.2581], ["H", 0.3333, 0.5, 0.2581], ["H", 0.5, 0.8333, 0.2581], ["H", 0.6667, 0.6667, 0.2581], ["H", 0.6667, 0.1667, 0.2581], ["H", 0.8333, 0.5, 0.2581], ["H", 0.0, 0.8333, 0.2581], ["H", 1.0, 0.3333, 0.2581], ["Al", 0.3924, 0.0559, 0.7974], ["Y", 0.1322, 0.3042, 0.7225], ["Al", 0.6556, 0.0627, 0.8818], ["O", 0.2062, 0.2226, 0.7548], ["O", 0.9221, 0.3594, 0.6832], ["O", 0.6191, 0.8383, 0.6404], ["O", 0.8086, 0.1385, 0.7938], ["O", 0.806, 0.9025, 0.816], ["O", 0.193, 0.2979, 0.8205], ["O", 0.8425, 0.151, 0.9596], ["O", 0.2275, 0.7125, 0.9131], ["O", 0.5261, 0.5077, 0.6412], ["O", 0.4593, 0.4752, 0.7825], ["Al", 0.9929, 0.8313, 0.9443], ["Al", 0.2446, 0.6306, 0.7142], ["Al", 0.7337, 0.3498, 0.9151], ["Al", 0.2047, 0.4443, 0.8403], ["O", 0.8839, 0.711, 0.8111], ["O", 0.1234, 0.7241, 0.7915], ["O", 0.3189, 0.9634, 0.8307], ["Y", 0.8974, 0.0469, 0.929], ["O", 0.7924, 0.9365, 0.7508], ["Al", 0.7731, 0.746, 0.8319], ["Y", 0.335, 0.7553, 0.8696], ["Al", 0.8257, 0.6686, 0.9004], ["O", 0.1283, 0.0789, 0.9189], ["O", 0.7516, 0.3815, 0.8055], ["O", 0.1486, 0.8227, 0.6389], ["Al", 0.1536, 0.134, 0.6651], ["O", 0.868, 0.8256, 0.6862], ["O", 0.5559, 0.0728, 0.7995], ["O", 0.1747, 0.3169, 0.9577], ["O", 0.5315, 0.7621, 0.7808], ["O", 0.7373, 0.1092, 0.8469], ["Al", 0.4589, 0.8232, 0.6575], ["Al", 0.9973, 0.8336, 0.6606], ["Y", 0.6177, 0.9205, 0.8155], ["O", 0.1406, 0.2946, 0.6421], ["O", 0.7773, 0.7045, 0.8673], ["O", 0.3085, 0.1406, 0.6425], ["O", 0.3111, 0.9942, 0.7639], ["Al", 0.4599, 0.9289, 0.7162], ["O", 0.265, 0.6342, 0.9637], ["O", 0.3121, 0.5924, 0.8199], ["O", 0.8425, 0.696, 0.6368], ["O", 0.8371, 0.1508, 0.6416], ["Al", 0.0438, 0.6171, 0.8983], ["O", 0.8424, 0.6887, 0.9642], ["O", 0.2732, 0.2495, 0.6936], ["O", 0.2722, 0.7406, 0.6838], ["O", 0.315, 0.7821, 0.7368], ["Al", 0.4169, 0.0848, 0.8581], ["Y", 0.8501, 0.6589, 0.7157], ["O", 0.0942, 0.4972, 0.7308], ["O", 0.6818, 0.9733, 0.9105], ["O", 0.4659, 0.7029, 0.9157], ["O", 0.0029, 0.9895, 0.6411], ["O", 0.0795, 0.0423, 0.798], ["O", 0.7813, 0.2379, 0.8965], ["O", 0.3167, 0.6843, 0.6373], ["O", 0.3631, 0.3571, 0.9172], ["O", 0.4978, 0.3815, 0.7305], ["Al", 0.8905, 0.4724, 0.6613], ["O", 0.5946, 0.6324, 0.8253], ["O", 0.2962, 0.5111, 0.7037], ["O", 0.5674, 0.226, 0.844], ["O", 0.5455, 0.8174, 0.856], ["O", 0.0308, 0.5108, 0.6373], ["Y", 0.5618, 0.4004, 0.8194], ["Al", 0.6991, 0.2111, 0.8191], ["Al", 0.2269, 0.2103, 0.7923], ["Y", 0.3446, 0.1641, 0.7297], ["O", 0.3765, 0.2219, 0.9609], ["O", 0.0087, 0.7516, 0.9123], ["Al", 0.9864, 0.2652, 0.6607], ["Y", 0.4575, 0.4697, 0.6909], ["Y", 0.2565, 0.509, 0.923], ["O", 0.0209, 0.3558, 0.8472], ["O", 0.0355, 0.9738, 0.8548], ["O", 0.6469, 0.5667, 0.9164], ["Al", 0.1946, 0.8133, 0.7592], ["O", 0.0475, 0.4524, 0.906], ["O", 0.4096, 0.0409, 0.6993], ["O", 0.6525, 0.8143, 0.9614], ["O", 0.6822, 0.5254, 0.6868], ["O", 0.9846, 0.6431, 0.6767], ["O", 0.5666, 0.6613, 0.7287], ["Al", 0.3171, 0.0053, 0.6644], ["O", 0.8326, 0.8182, 0.9228], ["O", 0.6819, 0.3622, 0.9547], ["Al", 0.158, 0.6774, 0.6545], ["Y", 0.8997, 0.5583, 0.7798], ["O", 0.894, 0.227, 0.7352], ["Al", 0.6945, 0.5466, 0.6508], ["Al", 0.5669, 0.5315, 0.7521], ["O", 0.1524, 0.9735, 0.6803], ["Al", 0.9189, 0.3857, 0.7219], ["O", 0.551, 0.8798, 0.6907], ["Al", 0.4333, 0.3081, 0.8876], ["Al", 0.56, 0.8583, 0.9351], ["Al", 0.4556, 0.609, 0.8016], ["Al", 0.1227, 0.0882, 0.8818], ["O", 0.4865, 0.4252, 0.8606], ["O", 0.3856, 0.2114, 0.7989], ["O", 0.4415, 0.9692, 0.6431], ["O", 0.0062, 0.1711, 0.8852], ["O", 0.0046, 0.1525, 0.6854], ["Al", 0.5337, 0.3875, 0.9401], ["O", 0.4714, 0.9965, 0.881], ["O", 0.3069, 0.1441, 0.8742], ["Y", 0.0899, 0.8217, 0.8329], ["O", 0.1492, 0.826, 0.9619], ["Y", 0.7862, 0.9544, 0.6736], ["Y", 0.5452, 0.6332, 0.8763], ["Y", 0.9654, 0.1219, 0.8299], ["Al", 0.271, 0.7831, 0.9471], ["Al", 0.2403, 0.218, 0.9406], ["O", 0.0062, 0.9801, 0.9637], ["O", 0.1086, 0.6859, 0.863], ["O", 0.8468, 0.5127, 0.8993], ["Al", 0.9601, 0.3095, 0.8824], ["O", 0.4526, 0.9121, 0.9562], ["O", 0.2945, 0.5267, 0.8741], ["Al", 0.6072, 0.8169, 0.7468], ["O", 0.5554, 0.2941, 0.9089], ["O", 0.0313, 0.7887, 0.7459], ["O", 0.598, 0.9809, 0.7422], ["O", 0.748, 0.6263, 0.7608], ["O", 0.8365, 0.467, 0.7355], ["Y", 0.9188, 0.8712, 0.775], ["Al", 0.6918, 0.6836, 0.9465], ["O", 0.7334, 0.4095, 0.6407], ["O", 0.5433, 0.5236, 0.9636], ["Al", 0.7769, 0.0914, 0.757]]}, "definitions": "The barrier for holes is the channel's valence edge less the insulator's, and that for electrons is the insulator's conduction edge less the channel's. By our own rule, the glass's valence edge passes over one filled level for every 20 anions, which in oxides usually puts it 0.2 to 0.7 eV under the highest, and with nitrogen can put it further. Its conduction edge passes over up to as many empty levels that are spread over fewer than ten atoms.", "run_times": ["r²SCAN and HSE06 on the channel's crystal (4 atoms): 11 s on 16 vCPUs (Intel Xeon).", "melt, quench and vibrations of the glass with PET-MAD, 6 runs (115 atoms): 1,015 to 2,264 s each on 4 vCPUs (AMD EPYC, Intel Xeon).", "r²SCAN relaxation of the glass in the DFT code, 6 runs (115 atoms): 102 to 998 s each on 16 vCPUs (AMD EPYC, Intel Xeon).", "levels of the glass in the DFT code, once with HSE06 and twice with dielectric-dependent PBE0, 6 runs (115 atoms): 194 to 282 s each on 16 vCPUs (AMD EPYC, Intel Xeon).", "melt and quench of the insulator on the channel with PET-MAD, 10 runs (302 atoms): 1,193 to 2,043 s each on 16 vCPUs (AMD EPYC).", "r²SCAN relaxation of the stack in the DFT code, 10 runs (392 atoms): 319 to 809 s each on 16 vCPUs (AMD EPYC, Intel Xeon)."]}